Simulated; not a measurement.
{"formula": "CaLa5Y6", "space_group": "C2/m", "property": "a calculation that gave no result", "of": {"calculation": "a slab", "settings": {"faces": 3, "most_electrons": 2100, "hybrid_electrons": 1200, "states": true, "thickness": 12, "hybrid": false}, "face": "(1 1 0)", "cut": "2 of 2"}, "method": {"name": "a slab, for the crystal as relaxed in r²SCAN", "program": "dft"}, "notes": ["The remaining notes are on the crystal's structure and ground state.", "r²SCAN can give a metal moments that are too large, or that the real one lacks, and can choose the wrong order."], "structure": {"cell": {"a": 12.317, "b": 11.11, "c": 6.407, "beta": 100.04}, "sites": [["Ca", "2a", 0, 0, 0], ["La", "2d", 0, 0.5, 0.5], ["La", "4g", 0, 0.3383, 0], ["La", "4h", 0, 0.1676, 0.5], ["Y", "4i", 0.2484, 0, 0.746], ["Y", "8j", 0.2459, 0.3321, 0.7474]], "relaxed_in": "r²SCAN", "starting_structure": "a calculated one from the Alexandria database"}, "ground_state": {"method": "r²SCAN", "program": "dft", "energy_above_hull_meV_per_atom": 44, "magnetic_order": "antiferromagnetic"}, "notes_on_the_results": {"notes": ["The slab of (1 1 0) gave no values. A run needed more time or memory than it was given."]}, "run_times": {"this_calculation": ["The learned potential PET-OMat, first guess at the structure, which DFT may not use (12 atoms): 12 s on 4 vCPUs (AMD EPYC).", "The learned potential PET-OMat, screening and relaxations of candidate slabs, 4 runs (at most 96 atoms): from 31 s (1 face) to 3.8 min (16 faces) on 16 vCPUs, summing to 5.6 min.", "r²SCAN relaxation in a fixed cell, 5 runs (spin-polarised, cell with vacuum): from 8.9 min (24 atoms, 30 k-points, 5 steps) to 1.9 h (48 atoms, 12 k-points, 16 steps) on 16 vCPUs, summing to 2.9 h.", "r²SCAN single point, 9 runs (spin-polarised): from 3.1 min (12 atoms, 539 k-points) to 31 min (48 atoms, 25 k-points, cell with vacuum) on 16 vCPUs, summing to 2.4 h.", "r²SCAN single point, with its SCF unconverged, 2 runs (48 atoms, 35 k-points, spin-polarised, cell with vacuum): 2.3 to 3.4 h each on 32 vCPUs (Intel Xeon).", "r²SCAN single point, out of memory (48 atoms, 35 k-points, spin-polarised, cell with vacuum): 5 s on 32 vCPUs (Intel Xeon).", "Together these used 270 vCPU-hours."]}}